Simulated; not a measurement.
{"formula": "C18H22Br4Hg2S2", "space_group": "P-1", "property": "effective masses", "method": {"name": "r²SCAN+rVV10 without spin–orbit coupling or phonons, as the bare bands' conductivity masses, averaged over each edge's carriers at 300 K", "program": "The DFT code and BoltzTraP2 26.3.1"}, "notes": ["A carrier's mass is the harmonic mean over directions.", "The distance to the next band is the least at one k-point, among the states within 0.1 eV of the edge.", "Coordinates of k are in the reciprocal axes of the conventional cell.", "The remaining notes are on the crystal's structure and ground state.", "The gap in r²SCAN+rVV10 is typically 20 to 30% too narrow, by our tests."], "caution": "Some of these results are doubtful; see the notes after them.", "values": {"electron_mass_mₑ": 6.2, "electron_masses_by_direction_mₑ": {"at 2° from a": 2.6, "at 15° from the normal to the ab plane": 17, "at 5° from the normal to the ac plane": 26}, "electron_density_of_states_mass_mₑ": 7.1, "effective_density_of_conduction_states_at_300_K_per_cm3": 4.8e+20, "conduction_bottom_at": "near k = (0.11, 0.25, 0.13)", "distance_to_the_next_conduction_band_eV": 0.09, "hole_mass_mₑ": 4.9, "hole_masses_by_direction_mₑ": {"at 10° from b": 2.7, "at 16° from [101]": 5.2, "at 23° from the normal to the ab plane": 22}, "hole_density_of_states_mass_mₑ": 6.9, "effective_density_of_valence_states_at_300_K_per_cm3": 4.6e+20, "valence_top_at": "near k = (0.06, 0.54, 0.31)", "distance_to_the_next_valence_band_eV": 0.02}, "structure": {"cell": {"a": 7.704, "b": 8.598, "c": 9.73, "alpha": 71.22, "beta": 73.22, "gamma": 91.5}, "sites": [["Hg", "2i", 0.2342, 0.5121, 0.0487], ["C", "2i", 0.0191, 0.833, 0.2841], ["C", "2i", 0.065, 0.1488, 0.5753], ["C", "2i", 0.0772, 0.1464, 0.8207], ["C", "2i", 0.2083, 0.7863, 0.2499], ["C", "2i", 0.2417, 0.1079, 0.5407], ["C", "2i", 0.2538, 0.1044, 0.7863], ["C", "2i", 0.3359, 0.0848, 0.6466], ["C", "2i", 0.4127, 0.5215, 0.3297], ["C", "2i", 0.4092, 0.5204, 0.4867], ["H", "2i", 0.0086, 0.8337, 0.5074], ["H", "2i", 0.0136, 0.1617, 0.93], ["H", "2i", 0.2907, 0.8437, 0.1302], ["H", "2i", 0.2802, 0.8166, 0.3214], ["H", "2i", 0.3048, 0.0952, 0.4304], ["H", "2i", 0.297, 0.4296, 0.5746], ["H", "2i", 0.3263, 0.0862, 0.8696], ["H", "2i", 0.3836, 0.6409, 0.498], ["H", "2i", 0.4348, 0.401, 0.3176], ["H", "2i", 0.4723, 0.0492, 0.6211], ["H", "2i", 0.5186, 0.6146, 0.2373], ["S", "2i", 0.1935, 0.56, 0.3001], ["Br", "2i", 0.1527, 0.6626, 0.8072], ["Br", "2i", 0.4008, 0.242, 0.0886]], "relaxed_in": "r²SCAN+rVV10", "starting_structure": "a measured one from the Crystallography Open Database"}, "ground_state": {"method": "r²SCAN+rVV10", "program": "dft", "energy_above_hull_meV_per_atom": 86, "magnetic_order": "none"}, "notes_on_the_results": {"on_the_method": {"known_error": "We have no test on bands as narrow as its electrons' and holes', whose masses depend strongly on the functional, and whose real carriers often hop as small polarons."}}, "run_times": {"this_property": ["r²SCAN+rVV10 single point with band energies, 6 runs (48 atoms, 18 k-points): from 8 s (bands at 2 k-points) to 67 s (bands at 291 k-points) on 16 vCPUs (AMD EPYC), summing to 3.8 min.", "BoltzTraP2, band interpolation and Boltzmann transport (48 atoms, 8 bands, 444 irreducible k-points): 6 s on 4 vCPUs (AMD EPYC).", "Together these used 60 vCPU-minutes."]}}